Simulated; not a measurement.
{"formula": "LaRh3B2", "space_group": "P6/mmm", "property": "surface energy and work function", "of": {"face": "(1 0 -1 1)", "terminations": ["Rh, with B at 0.44 Å beneath it as cut", "B, with LaRh2 at 0.87 Å beneath it as cut"]}, "method": {"name": "r²SCAN on a slab", "program": "dft", "known_error": "In our r²SCAN tests, work functions were 0.2 eV too low on average and up to 0.7 (37 faces of 16 crystals), and five elements' mean surface energies within 21% of measurement; compounds' are untested."}, "notes": ["The surface stress is rough: in our test on one face of a metal, it went from 0.8 to 1.9 N/m with the mesh and the thickness.", "The slab's two sides differ, so its energy and stress are their means, and any pair of numbers is in the order of the terminations.", "The slab is bare and stoichiometric. A learned potential (PET-OMat) chose its cut and starting positions, from which r²SCAN relaxed it, with its middle held. A reconstruction may have been missed, and no other thickness was tried."], "structure": {"cell": {"a": 5.496, "c": 3.128}, "sites": [["La", "1a", 0, 0, 0], ["Rh", "3g", 0.5, 0, 0.5], ["B", "2c", "1/3", "2/3", 0]], "relaxed_in": "r²SCAN", "starting_structure": "a measured one from the Crystallography Open Database", "slab": {"atoms": 30, "thickness_A": 13.1, "surface_cell": {"a": 5.5, "b": 6.32, "gamma": 64.2}}}, "values": {"mean_surface_energy_J_per_m2": 1.47, "work_function_eV": [3.74, 3.14], "mean_tensile_surface_stress_averaged_over_directions_N_per_m": 0.0, "outer_atoms_move_out_from_slab_middle_A": [{"Rh": -0.36}, {"B": -0.31}]}, "ground_state": {"method": "r²SCAN", "program": "dft", "energy_above_hull_meV_per_atom": 20, "magnetic_order": "none"}, "notes_on_the_results": {"notes": ["The cut breaks 19.2 La–Rh (3.16 Å), 19.2 Rh–B (2.23 Å), 16.0 Rh–Rh (2.75 to 3.13 Å), 6.4 La–B (3.17 Å) and 3.2 La–La (3.13 Å) bonds per nm², for the two new faces together.", "Another cut of this face gives 1.43 J/m²."]}, "run_times": {"this_property": ["The learned potential PET-OMat, first guess at the structure, which DFT may not use (6 atoms): 12 s on 4 vCPUs (Intel Xeon).", "The learned potential PET-OMat, screening and relaxations of candidate slabs, 3 runs (at most 112 atoms): from 41 s (1 face) to 3.3 min (11 faces) on 16 vCPUs (AMD EPYC), summing to 4.9 min.", "r²SCAN relaxation in a fixed cell, 5 runs (cell with vacuum): from 27 s (18 atoms, 84 k-points, 5 steps) to 2.9 min (60 atoms, 24 k-points, 6 steps) on 16 vCPUs (AMD EPYC), summing to 6.9 min.", "r²SCAN single point, 7 runs: from 15 s (12 atoms, 1,260 k-points) to 2.0 min (60 atoms, 54 k-points, cell with vacuum) on 16 vCPUs (AMD EPYC), summing to 7.4 min.", "r²SCAN single point, 3 runs: from 29 s (6 atoms, 2,500 k-points) to 82 s (12 atoms, 1,260 k-points) on 4 vCPUs (AMD EPYC), summing to 2.6 min.", "Together these used 5.3 vCPU-hours.", "These runs were for 5 cuts of its faces together."]}}